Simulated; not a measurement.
{"formula": "Y2Mn2Ni15", "space_group": "R-3m", "property": "magnetic ground state among collinear orders", "method": {"name": "r²SCAN", "program": "dft", "known_error": "On metals of V to Ni other than oxides and halides in our tests, it told rightly whether a magnet has a net moment or is an antiferromagnet in 82 of 96, made strong magnets' net moments 14% too large on average, and gave moments to 13 of 22 that have no magnetic order. Its competing phases and elements may have used any of our builds. Put on one zero, their energies agreed within 0.13 meV per atom in nine of ten, but about one magnetic run in fifty ended in another state."}, "notes": ["The moments are spins alone, and a site's is that within a sphere whose radius is about 0.4 of its atom's shortest bond.", "A label such as Ni1 counts that element's sites, in the structure's order.", "Moments that are too large can reverse the polarisation's sign, as they do in iron.", "In our tests r²SCAN made most magnetic metals' net moments too large, a few by over half. A weak moment can be several times too large, and even a large one may not be real."], "caution": "Some of these results are doubtful; see the notes after them.", "values": {"magnetic_order": "ferromagnetic", "kind_of_order_is_decided_in_this_method": true, "net_moment_μB_per_formula_unit": 14.87, "magnetisation_T": 0.73, "site_moments_μB": {"Y": -0.1, "Mn": 3.66, "Ni1": 0.59, "Ni2": 0.6, "Ni3": 0.56}, "spin_polarisation_at_fermi_level_percent": -64, "list_of_orders": [{"order": "parallel spins", "energy_meV_per_magnetic_atom": 0}, {"order": "spins opposed in all of the Mn–Mn pairs at 2.49 Å and 1/3 at 5.02 Å", "energy_meV_per_magnetic_atom": 12.0}, {"order": "spins opposed in none of the Mn–Mn pairs at 2.49 Å and 1/3 at 5.02 Å", "energy_meV_per_magnetic_atom": 16.6}, {"order": "spins opposed in all of the Mn–Mn pairs at 2.49 Å and 2/3 at 5.02 Å", "energy_meV_per_magnetic_atom": 17.7}]}, "structure": {"cell": {"a": 8.266, "c": 12.117}, "sites": [["Y", "6c", 0, 0, 0.3477], ["Mn", "6c", 0, 0, 0.1029], ["Ni", "9d", 0.5, 0, 0.5], ["Ni", "18f", 0.2951, 0, 0], ["Ni", "18h", 0.1663, 0.8337, 0.1778]], "relaxed_in": "r²SCAN", "starting_structure": "a calculated one from the Alexandria database"}, "ground_state": {"method": "r²SCAN", "program": "dft", "energy_above_hull_meV_per_atom": 40}, "notes_on_the_results": {"notes": ["By their coarse meshes of k-points, the list's energies can be several meV off.", "The polarisation is averaged over about 0.1 eV, and is negative since it favours the minority spin.", "This is the lowest state found from ten collinear starts. The list's distances and energies, per Mn or Ni atom, are from rougher runs with fewer k-points, on the structure relaxed from parallel spins. With the two compared states relaxed and with the full k-points, the best other state lies 8.0 meV per Mn or Ni atom higher. The list leaves out further states, from +22 up."]}}